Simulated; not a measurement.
{"formula": "Sr2Pd5Ga3", "space_group": "Ibam", "property": "optical response and colour of a metal", "method": {"name": "r²SCAN", "program": "dft", "known_error": "In our tests on 21 metals, its reflectance near 633 nm missed the measured one by 4 percentage points in the median, but by 19 to 28 in copper, TiN and AuAl₂, and in an earlier test by 38 in VN."}, "notes": ["The spectrum is that of independent particles, without local fields or spin–orbit coupling. The free electrons' damping isn't calculated, but taken as 0.1 eV. The transitions between bands are smeared by 0.1 eV, and their lifetimes, which would smooth peaks and dips, are left out.", "A reflectance is a flat surface's at normal incidence, and the colour is that of its mirror reflection in daylight. They and ε are means over polarisations. The film is free-standing and has that mean ε, and the sunlight is AM1.5G. The sphere is far smaller than the wavelength, and a value for a range is a mean over photon energy.", "The lowest plasmon is taken as the first energy at which ε₁ rises through zero with an ε₂ under 2, or under 5 if that zero is sharp. The strongest peak of energy loss can lie far higher. Over 8 eV ε₁ often grazes zero, so the plasmon can be many eV wide, and another zero could have counted. Its energy hasn't been tested against measurement."], "values": {"unscreened_plasma_energy_of_free_electrons_eV": 3.3, "least_unscreened_plasma_energy_over_polarisations_eV": 2.61, "polarisation_of_plasmon_and_onset": "along b", "lowest_plasmon_eV": 11.13, "interband_onset_eV": null, "reflectance_percent": {"450 nm": 48, "550 nm": 60, "633 nm": 66, "650 nm": 66}, "permittivity_at_633_nm": {"ε1": -9.7, "ε2": 13}, "interband_ε2": {"0.5 eV": 69, "0.75 eV": 71, "1 eV": 47, "1.25 eV": 29, "1.5 eV": 21, "2 eV": 12, "3 eV": 8.0, "5 eV": 4.3}, "plasmonic_quality_−ε1/ε2_at_633_nm": 0.77, "colour_CIELAB": {"L*": 82, "a*": 1, "b*": 11, "C*": 11}, "sunlight_absorbed_by_an_opaque_piece_percent": 34, "daylight_through_a_10_nm_film_percent": 37, "width_of_hyperbolic_range_eV": 0.0, "absorption_of_a_small_sphere_in_water_um2_per_um3": {"400 to 700 nm": 27, "700 to 1350 nm": 4.6}, "mean_interband_ε2_from_800_to_2500_nm": 47}, "structure": {"cell": {"a": 9.982, "b": 13.031, "c": 6.131}, "sites": [["Sr", "8j", 0.2428, 0.3656, 0], ["Pd", "4a", 0, 0, 0.25], ["Pd", "8g", 0, 0.2273, 0.25], ["Pd", "8j", 0.1191, 0.6211, 0], ["Ga", "4b", 0.5, 0, 0.25], ["Ga", "8j", 0.1316, 0.1145, 0]], "relaxed_in": "r²SCAN", "starting_structure": "a calculated one from the Alexandria database"}, "ground_state": {"method": "r²SCAN", "program": "dft", "energy_above_hull_meV_per_atom": 73, "magnetic_order": "none"}, "notes_on_the_results": {"notes": ["The free electrons' plasma energy is 3.30 eV (2.6 along a, 3.8 along b and 3.4 along c). The plasmon is given for light polarised along b, where the crystal conducts best. That polarisation's ε₁ first rises through zero at 5.59 eV, but with an ε₂ of 3.3 that is too damped to count as a plasmon. With such a loss a zero counts only if its width is under a fifth of its energy, and this one's width is more than that energy. The lowest zero that is sharp, or has little loss, is the plasmon at 11.13 eV.", "For light polarised along b, the ε₂ of the transitions between bands is already over 1 at 0.3 eV, the lowest energy that is looked at, so no onset is given. A clear window, in which it stays under 1 just above the plasmon, is looked for only where the plasmon lies under 5 eV.", "The absorption of a small sphere of it in water has no strong, clear peak between 0.5 and 5 eV, but rises to 88 μm² per μm³ by 5 eV. The sphere's plasmon needs ε₁ near −3.5 and a small ε₂.", "From 5.59 eV to 6.58 eV, ε₁ is negative for one polarisation and positive for another, and that is the widest of several such stretches. But to count as hyperbolic it has to be larger in size than ε₂ in both, and no such range is 0.05 eV wide. Within that stretch it comes nearest at 6.34 eV, where ε is −0.38 + 2.9i along a, 0.10 + 3.0i along b and 0.34 + 2.5i along c."]}, "run_times": {"this_property": ["r²SCAN single point with independent-particle optics (20 atoms, 192 k-points, 96-point k-mesh for the optics, 335 bands, k·p interpolation between the k-points): 3.1 min on 16 vCPUs (Intel Xeon)."]}}